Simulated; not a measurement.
{"material": "amorphous Hf₀.₆Ga₀.₄O₁.₈ on GaN", "family": "amorphous insulators on GaN and silicon carbide", "design": {"channel": "GaN", "host": "Hf", "guest": "Ga", "share": 0.4, "nitrogen": 0}, "what": "one cell of amorphous Hf₀.₆Ga₀.₄O₁.₈", "formula": "Ga16Hf24O72", "method": "Quenched from the melt with the learned potential PET-MAD, which also gave the vibrations, and relaxed with its cell in r²SCAN (our DFT code). The gap with vibrations is from one snapshot, so its difference from the gap at rest is noisy. A gap is at Γ. It passes over one filled level for every 20 anions, and up to as many empty ones that are spread over fewer than ten atoms. The optical permittivity is from r²SCAN in VASP.", "check_against_measurements": {"summary": "Barriers for holes were compared with 18 photoemission values from three groups, mostly of simple oxides on GaN. A change of insulator within one group's values was 0.63 eV off, against 1.03 eV for predicting no change, but among the metal oxides alone it was hardly better than predicting no change. Barriers for electrons failed the same check (1.6 eV off, no better than no change), and oxynitrides, the interface's own dipole and the other properties are unchecked.", "properties": {"barrier for holes": {"bar": "missed, with an error in a change of 0.63 eV, where 0.5 was allowed and predicting no change gives 1.03", "least_change_taken_as_resolved": "0.65 eV"}}, "failed": {"barrier for electrons": "an error in a change of 1.63 eV, against a bar of 0.50 and 1.60 for predicting no change"}}, "caveats": ["The hybrid's gaps of these glasses can miss those of real films by about 2 eV either way. Silica's is 9.9 eV against a measured 8.9 (Afanas'ev and Stesmans, 2000), and MgO's barriers on GaN are 2.3 eV for holes and 0.1 for electrons, against a measured 1.2 and 2.8 (Supardan and colleagues, 2019)."], "caution": "Some of these results are doubtful; see the notes after them.", "quench_ps": 14.4, "partly_crystallised": false, "density_g_cm3": 7.486, "optical_permittivity_zz": 3.816, "gap_ev": {"r2scan": 4.196, "hse06": 5.307, "dielectric_dependent_pbe0": 6.17, "dielectric_dependent_pbe0_with_vibrations": 5.925}, "cations": {"Ga": {"anions_around": 4.375, "median_bond_angstrom": 1.877}, "Hf": {"anions_around": 6.333, "median_bond_angstrom": 2.117}}, "largest_force_left_ev_angstrom": 0.029, "structure_from_learned_potential": {"lattice_angstrom": [[11.329, 0.0, 0.0], [0.0, 11.329, 0.0], [0.0, 0.0, 11.329]], "sites_fractional": [["O", 0.9681, 0.0507, 0.8118], ["O", 0.6606, 0.0496, 0.1913], ["O", 0.7542, 0.9442, 0.7852], ["Hf", 0.7473, 0.9018, 0.1853], ["Ga", 0.3665, 0.7071, 0.8085], ["O", 0.1519, 0.3879, 0.4319], ["O", 0.3911, 0.4561, 0.1711], ["Hf", 0.362, 0.9649, 0.9163], ["Ga", 0.4447, 0.4641, 0.795], ["O", 0.0446, 0.3385, 0.2437], ["Ga", 0.6557, 0.0467, 0.8557], ["O", 0.9158, 0.6252, 0.0627], ["O", 0.7873, 0.5108, 0.5904], ["Ga", 0.1609, 0.0643, 0.749], ["Ga", 0.104, 0.7195, 0.8765], ["Ga", 0.1728, 0.6239, 0.6131], ["Hf", 0.0176, 0.9904, 0.9825], ["O", 0.174, 0.6946, 0.0179], ["Hf", 0.4218, 0.672, 0.5268], ["O", 0.038, 0.8589, 0.1231], ["O", 0.7299, 0.1836, 0.9085], ["O", 0.2373, 0.2023, 0.2906], ["Hf", 0.3884, 0.8932, 0.258], ["Hf", 0.0639, 0.9637, 0.2675], ["O", 0.7336, 0.2379, 0.6503], ["O", 0.6749, 0.3329, 0.417], ["O", 0.5012, 0.1546, 0.5241], ["Ga", 0.8929, 0.0183, 0.445], ["O", 0.6285, 0.5192, 0.2358], ["O", 0.5655, 0.298, 0.204], ["O", 0.8866, 0.3547, 0.7685], ["O", 0.4173, 0.0727, 0.2698], ["O", 0.9327, 0.2938, 0.5271], ["O", 0.6439, 0.7025, 0.8568], ["O", 0.2249, 0.9132, 0.3127], ["Hf", 0.3527, 0.1598, 0.4234], ["Hf", 0.4486, 0.0033, 0.6424], ["O", 0.9962, 0.6045, 0.8498], ["O", 0.7464, 0.7896, 0.043], ["O", 0.3018, 0.5281, 0.5677], ["O", 0.3892, 0.78, 0.955], ["Ga", 0.9598, 0.752, 0.4576], ["O", 0.1092, 0.2201, 0.718], ["O", 0.5128, 0.3497, 0.9135], ["O", 0.5998, 0.4509, 0.731], ["O", 0.8508, 0.0024, 0.0539], ["Hf", 0.7154, 0.3626, 0.8413], ["Hf", 0.934, 0.5325, 0.7041], ["O", 0.0153, 0.6593, 0.5801], ["O", 0.8941, 0.0521, 0.6036], ["Hf", 0.5706, 0.7836, 0.9924], ["O", 0.5269, 0.6197, 0.071], ["O", 0.1162, 0.0784, 0.13], ["O", 0.6064, 0.7098, 0.5619], ["O", 0.3282, 0.9558, 0.0933], ["Ga", 0.4229, 0.2201, 0.8333], ["Ga", 0.063, 0.2483, 0.1127], ["O", 0.4633, 0.6238, 0.704], ["Ga", 0.1921, 0.8981, 0.5233], ["O", 0.3275, 0.0856, 0.7584], ["O", 0.5569, 0.8415, 0.166], ["Hf", 0.8376, 0.687, 0.917], ["O", 0.9825, 0.6899, 0.3154], ["O", 0.1807, 0.9828, 0.8998], ["O", 0.8382, 0.8482, 0.5232], ["O", 0.3718, 0.7157, 0.2098], ["O", 0.7488, 0.1053, 0.4233], ["O", 0.7169, 0.4077, 0.0084], ["O", 0.0134, 0.1135, 0.3704], ["O", 0.7856, 0.5338, 0.8297], ["Hf", 0.2215, 0.3604, 0.6043], ["Hf", 0.6973, 0.1934, 0.2744], ["Hf", 0.9378, 0.1991, 0.7005], ["Hf", 0.2327, 0.3882, 0.262], ["O", 0.5435, 0.1195, 0.7597], ["O", 0.3806, 0.3406, 0.3892], ["Ga", 0.6586, 0.1236, 0.559], ["Hf", 0.5339, 0.4108, 0.345], ["O", 0.8813, 0.9411, 0.2955], ["Ga", 0.8277, 0.1647, 0.0361], ["O", 0.3621, 0.5557, 0.9026], ["Ga", 0.0371, 0.2727, 0.3971], ["O", 0.834, 0.7176, 0.7232], ["O", 0.0476, 0.8935, 0.4439], ["O", 0.3821, 0.142, 0.9734], ["Ga", 0.6761, 0.8325, 0.4831], ["Hf", 0.563, 0.435, 0.0792], ["O", 0.1122, 0.9363, 0.6621], ["Hf", 0.6674, 0.6184, 0.702], ["O", 0.0992, 0.4698, 0.6723], ["O", 0.2109, 0.7027, 0.758], ["O", 0.4693, 0.8017, 0.3968], ["O", 0.22, 0.2959, 0.0929], ["O", 0.6142, 0.9599, 0.5718], ["O", 0.9823, 0.1924, 0.9871], ["O", 0.3297, 0.9895, 0.5125], ["Hf", 0.0466, 0.6735, 0.1569], ["O", 0.4066, 0.8671, 0.746], ["O", 0.9746, 0.83, 0.8825], ["O", 0.2575, 0.7477, 0.5277], ["Hf", 0.552, 0.6818, 0.2621], ["Hf", 0.324, 0.6084, 0.0782], ["Ga", 0.7797, 0.3564, 0.5402], ["O", 0.2322, 0.1993, 0.5377], ["O", 0.5505, 0.9556, 0.9407], ["O", 0.3575, 0.3388, 0.7336], ["Hf", 0.9002, 0.9014, 0.7119], ["O", 0.1806, 0.5481, 0.1863], ["O", 0.4828, 0.5721, 0.3984], ["O", 0.829, 0.2354, 0.1793], ["O", 0.6959, 0.7821, 0.3267], ["Hf", 0.2994, 0.1309, 0.136]]}, "structure_after_r2scan": {"lattice_angstrom": [[11.45, -0.071, 0.035], [-0.071, 11.209, 0.143], [0.035, 0.143, 11.325]], "sites_fractional": [["O", 0.9635, 0.0517, 0.8124], ["O", 0.6644, 0.0511, 0.1879], ["O", 0.7527, 0.9452, 0.7856], ["Hf", 0.7476, 0.9013, 0.1843], ["Ga", 0.3642, 0.7065, 0.8092], ["O", 0.1542, 0.3799, 0.433], ["O", 0.3863, 0.4546, 0.1639], ["Hf", 0.358, 0.9635, 0.9175], ["Ga", 0.4449, 0.466, 0.7958], ["O", 0.0476, 0.3397, 0.2402], ["Ga", 0.6542, 0.0489, 0.8519], ["O", 0.915, 0.6251, 0.0667], ["O", 0.7896, 0.5147, 0.5923], ["Ga", 0.1677, 0.0684, 0.7402], ["Ga", 0.1014, 0.7183, 0.8761], ["Ga", 0.1722, 0.6224, 0.6151], ["Hf", 0.0187, 0.9916, 0.9809], ["O", 0.1714, 0.6941, 0.0172], ["Hf", 0.4207, 0.6708, 0.5284], ["O", 0.04, 0.8578, 0.1242], ["O", 0.7304, 0.1831, 0.9101], ["O", 0.237, 0.198, 0.2913], ["Hf", 0.3852, 0.8915, 0.2585], ["Hf", 0.0628, 0.9621, 0.2678], ["O", 0.7378, 0.2345, 0.6473], ["O", 0.6822, 0.3327, 0.4183], ["O", 0.5073, 0.1577, 0.513], ["Ga", 0.8929, 0.0164, 0.4435], ["O", 0.6233, 0.5189, 0.2376], ["O", 0.5642, 0.2986, 0.2099], ["O", 0.8831, 0.3526, 0.7693], ["O", 0.4168, 0.0716, 0.2654], ["O", 0.9335, 0.2983, 0.5247], ["O", 0.6441, 0.7006, 0.8587], ["O", 0.2234, 0.9124, 0.3141], ["Hf", 0.3552, 0.1597, 0.4199], ["Hf", 0.4496, 0.0055, 0.6411], ["O", 0.9934, 0.6023, 0.8528], ["O", 0.7443, 0.7893, 0.0431], ["O", 0.3007, 0.527, 0.5686], ["O", 0.3887, 0.7783, 0.9563], ["Ga", 0.9579, 0.7514, 0.4593], ["O", 0.1073, 0.222, 0.7119], ["O", 0.5128, 0.349, 0.9142], ["O", 0.6005, 0.4516, 0.7313], ["O", 0.8537, 0.0012, 0.0548], ["Hf", 0.7122, 0.3635, 0.8459], ["Hf", 0.9346, 0.5311, 0.7073], ["O", 0.0158, 0.6616, 0.5838], ["O", 0.8965, 0.0529, 0.6011], ["Hf", 0.5711, 0.7844, 0.9913], ["O", 0.5254, 0.6209, 0.0722], ["O", 0.1159, 0.0789, 0.1289], ["O", 0.6045, 0.7114, 0.5636], ["O", 0.3225, 0.9532, 0.0933], ["Ga", 0.4246, 0.2209, 0.8315], ["Ga", 0.0656, 0.2498, 0.1103], ["O", 0.4615, 0.6233, 0.7065], ["Ga", 0.1926, 0.898, 0.5217], ["O", 0.3315, 0.0861, 0.7578], ["O", 0.5572, 0.8432, 0.1644], ["Hf", 0.8363, 0.6849, 0.9207], ["O", 0.9834, 0.6898, 0.318], ["O", 0.1791, 0.9869, 0.8961], ["O", 0.8369, 0.8488, 0.5226], ["O", 0.3726, 0.7137, 0.2107], ["O", 0.7503, 0.1014, 0.4193], ["O", 0.7101, 0.4088, 0.0116], ["O", 0.0121, 0.1139, 0.3683], ["O", 0.7855, 0.5327, 0.8319], ["Hf", 0.2203, 0.3574, 0.6062], ["Hf", 0.6984, 0.1941, 0.2717], ["Hf", 0.9353, 0.1986, 0.7002], ["Hf", 0.2349, 0.3871, 0.2605], ["O", 0.5448, 0.1253, 0.7556], ["O", 0.3808, 0.3414, 0.3828], ["Ga", 0.6612, 0.1252, 0.5542], ["Hf", 0.5393, 0.4082, 0.3534], ["O", 0.8817, 0.9385, 0.2941], ["Ga", 0.8301, 0.1643, 0.0357], ["O", 0.3624, 0.5542, 0.9053], ["Ga", 0.0326, 0.2749, 0.3939], ["O", 0.834, 0.7198, 0.7258], ["O", 0.0472, 0.8932, 0.4455], ["O", 0.3804, 0.1419, 0.9724], ["Ga", 0.6763, 0.8351, 0.4835], ["Hf", 0.5567, 0.4354, 0.0811], ["O", 0.1153, 0.9396, 0.66], ["Hf", 0.6696, 0.6209, 0.7037], ["O", 0.0978, 0.469, 0.673], ["O", 0.2098, 0.6993, 0.7601], ["O", 0.4676, 0.8003, 0.3957], ["O", 0.2216, 0.2975, 0.0921], ["O", 0.6134, 0.9604, 0.5723], ["O", 0.984, 0.1937, 0.9866], ["O", 0.3345, 0.9861, 0.5104], ["Hf", 0.0458, 0.6715, 0.1591], ["O", 0.4049, 0.8667, 0.745], ["O", 0.9737, 0.8295, 0.8836], ["O", 0.2577, 0.7474, 0.5289], ["Hf", 0.5497, 0.6821, 0.2637], ["Hf", 0.3224, 0.6106, 0.0775], ["Ga", 0.7837, 0.3606, 0.541], ["O", 0.2507, 0.1955, 0.549], ["O", 0.5457, 0.9572, 0.9361], ["O", 0.3569, 0.3413, 0.7351], ["Hf", 0.8973, 0.9025, 0.7132], ["O", 0.1813, 0.5502, 0.191], ["O", 0.4859, 0.5686, 0.4053], ["O", 0.8295, 0.2375, 0.1764], ["O", 0.6931, 0.7821, 0.3289], ["Hf", 0.2983, 0.1302, 0.1348]]}, "notes_on_the_results": {"known_limit": "Against 12 measured cases on GaN and SiC, ten of this method's conduction edges were within about 0.8 eV, as often high as low. MgO's was about 3 eV too low, and that of an oxide of Al and Ti 1.5 eV too high. So a change in the barrier for electrons between insulators was no better than predicting none. "}, "run_times": ["r²SCAN and HSE06 on the channel's crystal in our DFT code (4 atoms): 11 s on 16 vCPUs (Intel Xeon).", "melt, quench and vibrations of the glass with PET-MAD, 6 runs (112 atoms): 1,640 to 2,486 s each on 4 vCPUs (AMD EPYC).", "r²SCAN relaxation of the glass in our DFT code, 6 runs (112 atoms): 163 to 326 s each on 16 vCPUs (AMD EPYC, Intel Xeon).", "levels of the glass in our DFT code, once with HSE06 and twice with dielectric-dependent PBE0, 6 runs (112 atoms): 487 to 642 s each on 16 vCPUs (AMD EPYC).", "melt and quench of the insulator on the channel with PET-MAD, 10 runs (289 atoms): 769 to 1,496 s each on 16 vCPUs (AMD EPYC, Intel Xeon).", "r²SCAN relaxation of the stack in our DFT code, 10 runs (379 atoms): 390 to 1,091 s each on 16 vCPUs (AMD EPYC)."]}